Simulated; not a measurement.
{"formula": "CoSBr", "space_group": "Pmmn", "property": "one free layer's structure and bands, and the energy to peel it off the crystal", "method": {"name": "r²SCAN+rVV10, with HSE06 for the gap that is marked so", "program": "dft", "known_error": "In our tests its exfoliation energies lay within the wide scatter of measurements for three crystals and 35% under the one measurement for a fourth, the gaps of 11 monolayers were on average a fifth narrower than tunnelling spectra give on a substrate (which itself narrows them), and the ionisation energies of three dichalcogenides were within 0.15 eV of the usual values on a substrate, so that with the narrow gaps their affinities came out 0.4 to 0.6 eV too large, while wide-gap BN's ionisation energy was 1.5 eV too small. Those tests were all without HSE06."}, "notes": ["X lies along the layer's a, and Y along its b.", "The layer's values leave out spin–orbit coupling.", "The shortest contact between the crystal's layers is Br–Br.", "The layer was relaxed with about 14 Å of vacuum between its images, keeping its symmetry, and wasn't tested for distortions or unstable vibrations. Its cell is converged to about 0.3% by its stress, with any steps made between relaxations in fixed cells.", "The space group and the ground state are the bulk crystal's, as are the sizes of the errors in the later notes, though their warnings about the method hold for the layer too."], "caution": "Some of these results are doubtful; see the notes after them.", "structure": {"free_layer": {"layer_group_in_its_standard_setting": "pmmn", "cell": {"a": 3.365, "b": 4.401, "gamma": 90.0}, "columns": ["element", "x", "y", "height_Å"], "atoms": [["Co", 0.75, 0.75, -0.972], ["Co", 0.25, 0.25, 0.972], ["S", 0.75, 0.25, -0.482], ["S", 0.25, 0.75, 0.482], ["Br", 0.25, 0.75, -2.687], ["Br", 0.75, 0.25, 2.687]], "relaxed_in": "r²SCAN+rVV10"}, "bulk_crystal": {"origin_choice": 2, "cell": {"a": 3.374, "b": 4.405, "c": 7.898}, "sites": [["Co", "2a", 0.25, 0.25, 0.1227], ["S", "2b", 0.25, 0.75, 0.0612], ["Br", "2b", 0.25, 0.75, 0.6612]], "relaxed_in": "r²SCAN+rVV10", "starting_structure": "a calculated one, made by putting other elements into a structure from the Materials Project or the Crystallography Open Database and relaxing it with the learned potential PET-OMat"}}, "values": {"exfoliation_energy_meV_per_Å2": 17.5, "exfoliation_energy_meV_per_atom": 43, "layer_band_gap_eV": 0.33, "layer_gap_is_direct": null, "layer_least_direct_gap_eV": 0.34, "layer_least_direct_gap_at": "Γ", "layer_band_gap_hse06_eV": 1.28, "layer_ionisation_energy_eV": 6.15, "layer_electron_affinity_eV": 5.81, "layer_magnetic_order": "none", "layer_thickness_between_outermost_nuclei_Å": 5.37, "layer_strain_when_freed_percent": {"least": -0.3, "greatest": -0.1}, "layer_spacing_in_the_crystal_Å": 7.9, "shortest_contact_between_layers_Å": 3.77}, "ground_state": {"method": "r²SCAN+rVV10", "program": "dft", "energy_above_hull_meV_per_atom": 63, "magnetic_order": "none"}, "notes_on_the_results": {"notes": ["The layer's gap comes out indirect, with its valence top at Γ and its conduction bottom at a point 0.8 of the way from Γ to X, but by under 0.1 eV, too little for the method to settle.", "In HSE06, by the DFT code, at the same positions and without spin–orbit coupling, the layer's gap is 1.28 eV, direct or nearly so. If this gap lies between the filled and the empty d levels of Co, HSE06 may overstate it, since in pyrite it sets such levels over 1 eV farther apart than GW does (Zhang and Jiang, 2021, Front. Chem. 9, 747972). The crystal's gap in HSE06 is 1.13 eV.", "The remaining notes are on the crystal's structure and ground state.", "In r²SCAN+rVV10, a gap as narrow as this crystal's is often half the real one, or less."]}, "run_times": {"this_property": ["r²SCAN+rVV10 single point, 5 runs (6 atoms): from 7 s to 16 s (both of those: 63 k-points, cell with vacuum) on 4 vCPUs, summing to 50 s.", "r²SCAN+rVV10 relaxation in a fixed cell, 4 runs (6 atoms, 63 k-points, cell with vacuum): from 9 s (4 steps) to 25 s (5 steps) on 4 vCPUs, summing to 65 s.", "r²SCAN+rVV10 single point with band energies (6 atoms, 63 k-points, bands at 112 k-points, cell with vacuum): 5 s on 16 vCPUs (AMD EPYC).", "r²SCAN+rVV10 single point with band energies (6 atoms, 63 k-points, bands at 15 k-points, cell with vacuum): 7 s on 4 vCPUs (AMD EPYC).", "HSE06 single point with band energies, 2 runs (6 atoms, bands at 2 k-points): 12 s (128 k-points) and 18 s (70 k-points) on 16 vCPUs (AMD EPYC).", "Together these used 17 vCPU-minutes."]}}